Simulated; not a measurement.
{"formula": "ScVRu2", "space_group": "P4/mmm", "property": "Mössbauer parameters", "of": {"nucleus": "99Ru"}, "method": {"name": "r²SCAN", "program": "dft", "known_error": "In our tests its isomer shifts missed 11 measured ones by 0.06 mm/s on average, of a range of 1.9."}, "notes": ["The parameters are for atoms at rest. Velocities are for the γ ray of 89.4 keV. The coupling is eQVzz, for the excited level's tabulated quadrupole moment Q of +231 mb (Stone, IAEA, INDC(NDS)-0833, 2021).", "The isomer shift is against Ru metal, from the density at the nucleus by a straight line that is fitted to the measured shifts of 11 sites. Four of those are complex ions, which we calculated in salts of our own choice. We haven't compared this nucleus's calculated couplings with measured ones."], "caution": "The crystal's structure or ground state is in some doubt; see the notes after the results.", "values": {"sites": {"Ru": {"isomer_shift_mm_per_s": 0.0, "quadrupole_coupling_mm_per_s": 0.14, "Vzz_1e21_V_per_m2": 1.86, "asymmetry": 0, "Vzz_axis": "along c (towards a neighbouring Ru)"}}}, "structure": {"cell": {"a": 3.063, "c": 6.294}, "sites": [["Sc", "1a", 0, 0, 0], ["V", "1b", 0, 0, 0.5], ["Ru", "2h", 0.5, 0.5, 0.2723]], "relaxed_in": "r²SCAN", "starting_structure": "a calculated one from the Open Quantum Materials Database"}, "ground_state": {"method": "r²SCAN", "program": "dft", "energy_above_hull_meV_per_atom": 0, "magnetic_order": "none"}, "notes_on_the_results": {"notes": ["By Löwdin's projections, Ru's d orbitals hold 7.43 electrons, and dxy + dx²−y² − (dxz + dyz)/2 − dz² is −0.02, with z along the axis of Vzz. These counts move charge from anions to cations, so they compare only between sites with like neighbours, and to about 0.03 electron. A positive imbalance makes Vzz more positive, but uneven p orbitals, which aren't counted, often outweigh it.", "The remaining notes are on the crystal's structure and ground state.", "Learned potentials relaxed some other structures of this formula and put them higher, and DFT didn't calculate them, so one may still be lower."]}, "run_times": {"this_property": ["r²SCAN single point with electric field gradients (4 atoms, 16,848 k-points): 21 s on 16 vCPUs (AMD EPYC).", "r²SCAN single point with electric field gradients (4 atoms, 6,498 k-points): 25 s on 4 vCPUs (AMD EPYC).", "r²SCAN single point (4 atoms, 3,388 k-points): 20 s on 4 vCPUs (AMD EPYC).", "Together these used 8.6 vCPU-minutes."]}}